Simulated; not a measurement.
{"reaction": "Ti(NMe2)3 → Ti(NMe2)2 + NMe2", "what": "Loss of NMe2 from tris(dimethylamido)titanium as a radical, in the gas", "ligands": {"NMe2": "dimethylamido"}, "about": "Each species is calculated as one uncharged molecule in vacuum, in its lowest form found, whatever its form in a real solid, liquid or vapour. Molecules are chosen to fill series, and some have never been made.", "series": ["Loss of NMe2 from M(NMe2)3 as a radical, in the gas", "Loss of X from TiX3 as a radical, in the gas", "Loss of NMe2 from Ti(NMe2)ₙ as a radical, in the gas"], "method": {"program": "The DFT code, in Gaussian basis sets, with all electrons and scalar relativity (X2C).", "structures": "Shapes, conformers and spins were searched with the learned potential OrbMol-v2. The lowest few of each spin were then relaxed in PBE0-D3(BJ), which also gave the harmonic vibrations. That used x2c-TZVPPall on C and H, and the energies' basis on other atoms.", "energies": "Single points on those structures, each with a search for lower electronic states, in x2c-TZVPPall (quadruple zeta from K on) with added diffuse functions, and with no counterpoise correction. Open shells are unrestricted, and so is a singlet where that lowers it. Each species has the spin that is lowest in ωB97M-V, which is the main method. ωB97M(2) is a double hybrid. Its second-order term can fail badly for a partly filled d shell, above all in the first row.", "CCSD(T)": "On restricted Hartree–Fock orbitals, in x2c-TZVPPall, plus MP2's change on going to x2c-QZVPPall with added diffuse functions. Hf to Hg instead have cc-pwCVTZ-PP and cc-pwCVQZ-PP, with core potentials. The valence is correlated, with any shells just under it, and the rest is frozen. It isn't extrapolated to a complete basis.", "thermal_terms": "An ideal gas at 1 bar, of rigid rotors with PBE0-D3(BJ)'s unscaled harmonic vibrations. The entropy of modes under about 100 cm⁻¹ is damped by Grimme's formula. Only one conformer counts, so entropies and free energies of floppy molecules are rough. All the methods share these terms, and the spin–orbit shift.", "charges_and_bond_orders": "Intrinsic charges and spin populations come from the DFT code's own form of intrinsic atomic orbitals, and bond orders are Wiberg–Mayer indices in similar orbitals.", "spin_orbit_coupling": "Only degenerate radicals' first-order lowering is counted, from their PBE0 orbitals, or for a free atom from the DFT code's built-in PBE atom."}, "check_against_measurements": "This reaction counts as unchecked, as the check had too few cases like it. On 30 measured transition metals' bond enthalpies (nearly all to F, Cl or methyl, and none of them to Zr or Hf), ωB97M-V is off by a mean of 18 kJ/mol (4.8%), and passes the marks that were set beforehand.", "check_of_the_search": "Of 139 random reactions that were searched again, with 2.5 times the effort and other random starts, 0 of 263 species and 2 of 32 saddles came out over 4 kJ/mol lower. The largest fall in a barrier was 41 kJ/mol (13%). The reaction enthalpies moved by a mean of 0.1 kJ/mol (0.04%). That leaves out 1 whose repeat hadn't ended.", "products_less_reactants": {"enthalpy_at_298_K_kJ_per_mol": {"ωB97M-V": 346.0, "PBE0-D3(BJ)": 333.1, "r²SCAN-D4": 330.2, "ωB97M(2)": 357.2, "CCSD(T)": 368.3}, "agreement": "The 5 values agree on its sign. They span 38 kJ/mol, or 11% of ωB97M-V's.", "its_parts_kJ_per_mol": {"ωB97M-V electronic energy": 358.1, "spin–orbit shift": 0.0, "PBE0-D3(BJ) zero-point energy": -13.8, "heating to 298 K": 1.7}, "PBE0-D3(BJ)_entropy_at_298_K_J_per_mol_K": 191, "ωB97M-V_Gibbs_energy_at_1_bar_kJ_per_mol": {"298 K": 289, "500 K": 250, "700 K": 212}, "D3(BJ)_dispersion's_part_of_PBE0's_value_kJ_per_mol": 18.1}, "the_broken_bond_in_PBE0-D3(BJ)": {"ligand": "NMe2", "distances_Å": {"Ti–N": 1.913}, "bond_order": 0.94, "relaxed_force_constant_N_per_m": 293, "ligand's_intrinsic_charge_e": -0.37, "ligand's_Bader_charge_e": -0.58, "electronic_energy_to_part_the_unrelaxed_fragments_kJ_per_mol": 355, "their_relaxation_afterwards_kJ_per_mol": {"the rest": -9, "the ligand": -1}}, "ceilings_on_the_rate": {"method": "A rough ceiling, as no path was searched: the equilibrium constant, times the rate at which the two products would rejoin if every collision of hard spheres 5 Å across did so, and at most kT/h. A barrier to rejoining, a change of spin or the need to line up makes the real rate lower, perhaps by powers of ten. It's the forward rate alone, in the high-pressure limit, so a small molecule at a reactor's pressure can be far slower, and a surface far faster. The rates aren't checked against measurements, and an error of 10 kJ/mol changes one 8-fold at 300 °C. The methods share their entropies, whose error can be tenfold too, and isn't in the spread.", "200 °C": {"log10_of_the_rate_per_s": {"ωB97M-V": -18.4, "PBE0-D3(BJ)": -16.9, "r²SCAN-D4": -16.6, "ωB97M(2)": -19.6, "CCSD(T)": -20.8}, "spread_across_methods_in_powers_of_ten": 4.2, "in_ωB97M-V": {"set_by": "the products' parting", "ΔH_kJ_per_mol": 344, "log10_of_the_prefactor_of_exp(−ΔH/RT)_per_s": 19.7}}, "300 °C": {"log10_of_the_rate_per_s": {"ωB97M-V": -11.7, "PBE0-D3(BJ)": -10.6, "r²SCAN-D4": -10.3, "ωB97M(2)": -12.8, "CCSD(T)": -13.8}, "spread_across_methods_in_powers_of_ten": 3.5, "in_ωB97M-V": {"set_by": "the products' parting", "ΔH_kJ_per_mol": 343, "log10_of_the_prefactor_of_exp(−ΔH/RT)_per_s": 19.5}}, "400 °C": {"log10_of_the_rate_per_s": {"ωB97M-V": -7.1, "PBE0-D3(BJ)": -6.1, "r²SCAN-D4": -5.9, "ωB97M(2)": -8.0, "CCSD(T)": -8.8}, "spread_across_methods_in_powers_of_ten": 3.0, "in_ωB97M-V": {"set_by": "the products' parting", "ΔH_kJ_per_mol": 342, "log10_of_the_prefactor_of_exp(−ΔH/RT)_per_s": 19.4}}}, "species": [{"species": "Ti(NMe2)3", "name": "tris(dimethylamido)titanium", "formula": "C6H18N3Ti", "spin": "doublet", "⟨S²⟩_in_ωB97M-V": 0.754, "starts_relaxed": {"by the learned potential": 32, "by DFT, until clearly higher": 1}, "in_PBE0-D3(BJ)": {"bonds_to_the_centre": [{"ligand": "NMe2", "count": 3, "distances_Å": {"Ti–N": 1.912}, "bond_order": 0.94, "relaxed_force_constant_N_per_m": 294, "ligand's_intrinsic_charge_e": -0.37}], "angles_degrees": {"N–Ti–N": [120]}, "centre's_charge_e": {"intrinsic": 1.12, "Bader": 1.73}, "centre's_intrinsic_spin_population": 1.11, "dipole_moment_D": 0.0, "highest_filled_level_eV": -4.65, "orbital_gap_eV": 4.0, "zero_point_energy_kJ_per_mol": 640.9, "entropy_at_298_K_J_per_mol_K": 517, "strongest_harmonic_infrared_bands_[cm⁻¹,km/mol]": [[599, 210], [991, 456], [1292, 172], [2966, 762], [3002, 274]], "atoms_Å": "Ti 0.000 0.000 0.000; C 2.470 1.646 0.042; N 1.031 1.610 0.056; C 0.455 2.928 0.118; H 2.889 0.636 0.031; H 2.859 2.181 -0.837; H 2.869 2.151 0.934; H 0.750 3.463 1.033; H -0.637 2.882 0.096; H 0.770 3.545 -0.736; C -2.789 -0.985 0.243; N -1.807 -0.005 0.630; C -2.342 0.972 1.542; H -2.372 -1.697 -0.473; H -3.659 -0.514 -0.237; H -3.162 -1.555 1.107; H -2.731 0.500 2.455; H -1.574 1.685 1.849; H -3.170 1.542 1.092; C 1.922 -1.640 -1.560; N 0.781 -1.607 -0.683; C 0.298 -2.927 -0.370; H 1.687 -2.147 -2.507; H 2.773 -2.170 -1.108; H 2.254 -0.629 -1.811; H -0.545 -2.882 0.324; H -0.036 -3.466 -1.269; H 1.077 -3.539 0.106"}}, {"species": "Ti(NMe2)2", "name": "bis(dimethylamido)titanium", "formula": "C4H12N2Ti", "spin": "triplet", "⟨S²⟩_in_ωB97M-V": 2.007, "spins_tried": ["singlet", "triplet"], "electronic_energies_of_other_low_spins_over_this_one_kJ_per_mol": {"broken-symmetry singlet (a mixture of spins, with ⟨S²⟩ = 0.89 in ωB97M-V)": {"ωB97M-V": 25.9, "PBE0-D3(BJ)": 33.0, "r²SCAN-D4": 30.2, "ωB97M(2)": 29.0}}, "starts_relaxed": {"by the learned potential": 66, "by DFT, until clearly higher": 2}, "in_PBE0-D3(BJ)": {"bonds_to_the_centre": [{"ligand": "NMe2", "count": 2, "distances_Å": {"Ti–N": 1.898}, "bond_order": 0.97, "relaxed_force_constant_N_per_m": 289, "ligand's_intrinsic_charge_e": -0.38}], "angles_degrees": {"N–Ti–N": [129]}, "centre's_charge_e": {"intrinsic": 0.75, "Bader": 1.22}, "centre's_intrinsic_spin_population": 2.09, "dipole_moment_D": 0.48, "highest_filled_level_eV": -4.34, "orbital_gap_eV": 3.19, "zero_point_energy_kJ_per_mol": 424.3, "entropy_at_298_K_J_per_mol_K": 429, "strongest_harmonic_infrared_bands_[cm⁻¹,km/mol]": [[596, 119], [970, 228], [1298, 130], [2965, 283], [3002, 361]], "atoms_Å": "Ti 0.000 0.000 0.000; C 0.001 -3.059 0.441; N -0.052 -1.865 -0.347; C -0.181 -2.112 -1.761; H 0.102 -2.811 1.500; H -0.908 -3.667 0.325; H 0.855 -3.696 0.164; H 0.667 -2.681 -2.167; H -0.220 -1.164 -2.322; H -1.103 -2.659 -2.009; C 0.138 2.339 1.451; N 0.150 0.912 1.657; C 0.266 0.533 3.034; H 0.045 2.578 0.379; H 1.063 2.821 1.800; H -0.708 2.828 1.955; H -0.571 0.916 3.637; H 0.273 -0.555 3.128; H 1.193 0.914 3.487"}}, {"species": "NMe2", "name": "dimethylaminyl radical", "formula": "C2H6N", "smiles": "C[N]C", "spin": "doublet", "⟨S²⟩_in_ωB97M-V": 0.754}], "run_times": ["search over shapes, conformers and spins, with the learned potential OrbMol-v2, 3 runs (9 to 28 atoms): 11 to 570 s each on 4 vCPUs (AMD EPYC).", "PBE0-D3(BJ) relaxations and vibrations, in the DFT code (28 atoms): 239 s on 16 vCPUs (AMD EPYC).", "single points in four functionals, with PBE0's charges and bond orders, in the DFT code (28 atoms): 211 s on 16 vCPUs (AMD EPYC).", "PBE0-D3(BJ) relaxations and vibrations, in the DFT code (19 atoms): 852 s on 8 vCPUs (AMD EPYC).", "single points in four functionals, with PBE0's charges and bond orders, in the DFT code, 2 runs (19 atoms): 270 to 394 s each on 8 vCPUs (AMD EPYC).", "PBE0-D3(BJ) relaxations and vibrations, in the DFT code (9 atoms): 16 s on 4 vCPUs (AMD EPYC).", "single points in four functionals, with PBE0's charges and bond orders, in the DFT code (9 atoms): 31 s on 4 vCPUs (AMD EPYC).", "CCSD(T) in a triple-zeta basis, and MP2 in a quadruple-zeta one, in the DFT code (28 atoms): 116 s on one H200.", "CCSD(T) in a triple-zeta basis, and MP2 in a quadruple-zeta one, in the DFT code, in which at least one calculation stopped for want of memory (19 atoms): 393 s on 16 vCPUs (AMD EPYC).", "CCSD(T) in a triple-zeta basis, and MP2 in a quadruple-zeta one, in the DFT code (19 atoms): 1,712 s on 32 vCPUs (AMD EPYC).", "CCSD(T) in a triple-zeta basis, and MP2 in a quadruple-zeta one, in the DFT code (9 atoms): 28 s on 8 vCPUs (AMD EPYC).", "PBE0-D3(BJ) single points of the two unrelaxed fragments, in the DFT code (19 atoms): 24 s on 8 vCPUs (AMD EPYC)."]}